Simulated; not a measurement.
{"formula": "Y2In5Sn", "space_group": "Pbam", "property": "electric field gradients and quadrupole couplings", "method": {"name": "r²SCAN", "program": "dft", "known_error": "In our tests on 74 crystals, 83 quadrupole couplings of various elements lay typically 10% from the measured ones, and within 25% four times in five, though small ones can be far off."}, "notes": ["The gradients are for atoms at rest. Vzz is the tensor's principal value of largest size. A coupling is the size of eQVzz/h, for the isotope's tabulated quadrupole moment Q (Stone, IAEA, INDC(NDS)-0833, 2021). A site's number counts its element's sites in the structure's order.", "Spin–orbit coupling is left out, which can move the gradients at and beside In and Sn. In our tests it moved some heavy elements' by next to nothing, and Bi's in Bi₂Se₃ by over half.", "The remaining notes are on the crystal's structure and ground state.", "r²SCAN puts grey tin, the reference for Sn, about 0.1 eV per atom too far below white tin, the metal (against the real difference in Mehl et al., arXiv:2010.07168). So a metal's formation energy can be about 0.1 eV too high for each Sn atom, as our fit to measured intermetallics also finds, with a wide scatter. That changes its energy above the hull only where elemental Sn is a competing phase."], "caution": "Some of these results are doubtful; see the notes after them.", "values": {"sites": {"Y": {"Vzz_1e21_V_per_m2": 0.67, "asymmetry": 0.15}, "In1": {"Vzz_1e21_V_per_m2": 11.0, "asymmetry": 0.15, "Vzz_axis": "at 45° to its shortest bond (to In)", "isotope": "115In", "quadrupole_coupling_size_MHz": 204, "highest_NQR_line_MHz": 34.0}, "In2": {"Vzz_1e21_V_per_m2": 10.6, "asymmetry": 0.22, "Vzz_axis": "along c", "isotope": "115In", "quadrupole_coupling_size_MHz": 197, "highest_NQR_line_MHz": 32.7}, "In3": {"Vzz_1e21_V_per_m2": 11.1, "asymmetry": 0.04, "Vzz_axis": "at 45° to its shortest bond (to In)", "isotope": "115In", "quadrupole_coupling_size_MHz": 207, "highest_NQR_line_MHz": 34.5}, "Sn": {"Vzz_1e21_V_per_m2": 21.2, "asymmetry": 0.11}}}, "structure": {"cell": {"a": 6.6, "b": 13.128, "c": 4.587}, "sites": [["Y", "4g", 0.237, 0.3784, 0], ["In", "2b", 0, 0, 0.5], ["In", "4g", 0.2362, 0.1288, 0], ["In", "4h", 0.0126, 0.7514, 0.5], ["Sn", "2d", 0, 0.5, 0.5]], "relaxed_in": "r²SCAN", "starting_structure": "a calculated one from the Alexandria database"}, "ground_state": {"method": "r²SCAN", "program": "dft", "energy_above_hull_meV_per_atom": 6, "magnetic_order": "none"}, "notes_on_the_results": {"notes": ["By Löwdin's projections, In1's p orbital along the axis of Vzz holds 0.56 electrons, and the two across it 0.73 each on average; In2's p orbital along the axis of Vzz holds 0.56 electrons, and the two across it 0.72 each on average; In3's p orbital along the axis of Vzz holds 0.56 electrons, and the two across it 0.73 each on average. These counts move charge from anions to cations, so they compare only between sites with like neighbours, and to about 0.03 electron. In our tests an imbalance of under 0.2 electron followed the gradient poorly.", "At Y and Sn, a coarser mesh of k-points may change the gradient by up to a quarter, or by 0.04 × 10²¹ V/m² where it is small."]}, "run_times": {"this_property": ["r²SCAN single point with electric field gradients, 2 runs (16 atoms): 12 s (216 k-points) and 25 s (480 k-points) on 16 vCPUs (AMD EPYC).", "r²SCAN single point (16 atoms, 240 k-points): 22 s on 16 vCPUs (AMD EPYC).", "Together these used 16 vCPU-minutes."]}}